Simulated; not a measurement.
{"formula": "Sr2GeO4", "space_group": "P2_1/m", "property": "refractive index and optical absorption", "method": {"name": "r²SCAN by independent particles, moved to HSE06's gap, without excitons, local fields, phonons or spin–orbit coupling", "program": "dft", "known_error": "In our tests on 54 crystals with direct gaps over 1.2 eV, it missed the refractive index measured below the gap by 3% on average, while Abbe numbers were about a quarter too high, and absorption near the edge was often only half the measured."}, "notes": ["The remaining notes are on the crystal's structure and ground state.", "The gap in r²SCAN is typically 20 to 30% too narrow, by our tests."], "values": {"refractive_index_at_long_wavelengths": 1.74, "electronic_permittivity": 3.03, "refractive_index_at_589_nm": 1.76, "refractive_index_at_589_nm_by_polarisation": {"along b": 1.74, "at 46° from a": 1.76, "at 27° from c": 1.79}, "birefringence_at_long_wavelengths": 0.047, "birefringence_at_589_nm": 0.049, "abbe_number": 49, "onset_of_direct_absorption_at_1_per_μm_eV": 5.45, "onset_above_band_gap_eV": 0.07, "onset_of_direct_absorption_at_10_per_μm_eV": 6.37, "direct_absorption_at_589_nm_per_μm": 0, "efficiency_of_an_ideal_solar_cell_0.5_μm_thick_by_direct_absorption_percent": 0.0}, "structure": {"cell": {"a": 5.731, "b": 5.858, "c": 6.951, "beta": 109.32}, "sites": [["Sr", "2e", 0.1838, 0.25, 0.0312], ["Sr", "2e", 0.2893, 0.25, 0.5703], ["Ge", "2e", 0.7483, 0.25, 0.2015], ["O", "2e", 0.5494, 0.25, 0.3467], ["O", "2e", 0.5825, 0.25, 0.938], ["O", "4f", 0.0442, 0.5176, 0.7417]], "relaxed_in": "r²SCAN", "starting_structure": "a calculated one from the Open Quantum Materials Database"}, "ground_state": {"method": "r²SCAN", "program": "dft", "energy_above_hull_meV_per_atom": 71, "magnetic_order": "none"}, "notes_on_the_results": {"notes": ["Every transition is moved up by 0.99 eV, which makes the least direct gap 5.38 eV, as in HSE06. That is also its band gap.", "The transition across r²SCAN's least direct gap, at Γ, is allowed: its Kane energy 2|p|²/m is 1.66 eV, as a mean over polarisations.", "Some polarisation reaches 1 per μm at 5.39 eV, and at 5.97 eV all of them do, a spread of 0.58 eV. The first polarisation lies along b and the last at 22° from c, 90° apart.", "Up to 12 eV, the mean ε₂, smoothed by 0.1 eV, has peaks of 4.6 at 8.9 eV and 3.3 at 11.2 eV.", "The onsets share the error of HSE06's gap. In our tests on crystals other than halides to which it gave 4 to 6 eV, HSE06 missed 14 measured band gaps by 0.4 eV on average, nearly always too narrow, and 28 edges of absorption by as much, either way.", "The remaining notes are on the crystal's structure and ground state.", "The crystal lies 71 meV per atom above another structure of this formula, one from the Materials Project in space group Pna2_1."]}, "run_times": {"this_property": ["HSE06 single point with band energies (14 atoms, 24 k-points, bands at 5 k-points): 14 s on 16 vCPUs (AMD EPYC).", "r²SCAN single point with independent-particle optics, 2 runs (14 atoms, 72 k-points): 18 s (1 k-point for the optics, 46 empty bands) and 3.4 min (66 empty bands, k·p interpolation between the k-points) on 4 vCPUs (AMD EPYC).", "Together these used 18 vCPU-minutes."]}}